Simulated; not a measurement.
{"formula": "Zr2Ti2N3", "space_group": "C2/m", "property": "surface energy and work function", "of": {"face": "(3 1 -1)", "termination": "Ti, with Zr2N3 at 0.18 Å beneath it as cut"}, "method": {"name": "r²SCAN on a slab", "program": "dft", "known_error": "In our r²SCAN tests, work functions were 0.2 eV too low on average and up to 0.7 (37 faces of 16 crystals), and five elements' mean surface energies within 21% of measurement; compounds' are untested."}, "notes": ["The surface stress is rough: in our test on one face of a metal, it went from 0.8 to 1.9 N/m with the mesh and the thickness.", "The slab is bare and stoichiometric. A learned potential (PET-OMat) chose its cut and starting positions, from which r²SCAN relaxed it. A reconstruction may have been missed, and no other thickness was tried."], "values": {"surface_energy_J_per_m2": 1.63, "work_function_eV": 2.97, "tensile_surface_stress_averaged_over_directions_N_per_m": 3.2, "outer_atoms_move_out_from_slab_middle_A": {"Ti": -0.13}}, "structure": {"cell": {"a": 10.708, "b": 3.157, "c": 5.309, "beta": 106.19}, "sites": [["Zr", "4i", 0.3843, 0, 0.1552], ["Ti", "4i", 0.1437, 0, 0.3518], ["N", "2a", 0, 0, 0], ["N", "4i", 0.2485, 0, 0.7461]], "relaxed_in": "r²SCAN", "starting_structure": "a calculated one from the Alexandria database", "slab": {"atoms": 35, "thickness_A": 11.4, "surface_cell": {"a": 6.18, "b": 6.6, "gamma": 68.0}}}, "ground_state": {"method": "r²SCAN", "program": "dft", "energy_above_hull_meV_per_atom": 0, "magnetic_order": "none"}, "notes_on_the_results": {"notes": ["The cut breaks 21.2 Zr–Ti (3.04 to 3.14 Å), 10.6 Zr–N (2.28 to 2.30 Å), 10.6 Zr–Zr (3.16 to 3.34 Å), 7.9 Ti–Ti (2.86 to 3.16 Å) and 5.3 Ti–N (2.10 Å) bonds per nm², for the two new faces together."]}, "run_times": {"this_property": ["The learned potential PET-OMat, first guess at the structure, which DFT may not use (7 atoms): 8 s on 4 vCPUs (Intel Xeon).", "The learned potential PET-OMat, screening and relaxations of candidate slabs, 3 runs (at most 112 atoms): from 23 s (1 face) to 3.5 min (16 faces) on 16 vCPUs, summing to 4.5 min.", "r²SCAN relaxation in a fixed cell, 4 runs (cell with vacuum, 6 steps): from 35 s (21 atoms, 84 k-points) to 2.0 min (42 atoms, 48 k-points) on 16 vCPUs, summing to 3.8 min.", "r²SCAN single point (35 atoms, 81 k-points, cell with vacuum): 4 s on one H100 GPU.", "r²SCAN single point, 2 runs (7 atoms): 42 s (2,340 k-points) and 83 s (2,349 k-points) on 4 vCPUs.", "r²SCAN single point, 5 runs: from 41 s (21 atoms, 198 k-points, cell with vacuum) to 99 s (42 atoms, 108 k-points, cell with vacuum) on 16 vCPUs (Intel Xeon), summing to 5.1 min.", "Together these used 3.7 vCPU-hours and 4 s of an H100.", "These runs were for 4 cuts of its faces together."]}}